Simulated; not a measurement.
{"fragment": "SiF3N(CH3)2", "formula": "SiC2H6NF3", "face": "C54-TiSi₂(111)", "about": "Part of a network of reactions for the thermal atomic layer deposition of TiSi2 on itself. The slab was cut from the crystal at rev-vdW-DF2's lattice (a = 4.805, b = 8.267, c = 8.541 Å), and is 6.9 Å thick, with its lowest 42% of atoms held and Si outermost. In rev-vdW-DF2 it had the lowest surface energy of 26 endings of 9 low-index faces that aren't polar, each in its smallest cell, at chemical potentials midway between those of the film's equilibria with its two neighbouring solids. In rev-vdW-DF2's tests of this slab with Cl, CO and an adatom, a finer k-mesh than the energies' moved an energy of adsorption by up to 0.01 eV (1.1%), a wider cell (where the site was the same) by 0.006 eV (0.5%), and more held layers by 0.04 eV (3.5%), where the percentages are of those energies' mean size. The film is taken to be this form of the crystal, though it may grow in another, or be amorphous.", "method": "Plane-wave PAW DFT. rev-vdW-DF2 made the structures and vibrations, from starts that learned potentials proposed, and r²SCAN+rVV10, optB88-vdW and RPBE are single points on those structures. optB88-vdW is close kin to rev-vdW-DF2, so their agreement shows little, and RPBE has no dispersion, so it binds large fragments too weakly. A star marks what is adsorbed. Each fragment is alone in its cell on a clean face, where a film that grows is crowded and rough. Energies are electronic, with no zero-point energy unless they say so. The slab is Ti24Si48, with its lowest 30 atoms held, in a cell of 1.36 nm² by 25 Å, with a dipole correction. Its k-mesh is 2×2 shifted for structures and 3×3 for energies, which are extrapolated from a Gaussian smearing of 0.2 eV. Each energy had a search for lower electronic states. rev-vdW-DF2's also tested for a magnet, and the other methods have spin only where it found one. Free molecules and solids were relaxed in rev-vdW-DF2 too, in cells and meshes of their own, and each method has one cutoff for them and the slab. Atoms count as bonded within 1.22 times the sum of their covalent radii plus 0.1 Å, and hollows of different stacking aren't told apart. Wavenumbers are with the slab held still, so by the reduced mass the stretch of a bond to one of its atoms is too low, by up to about half where that atom is much the lighter.", "search": "The learned potential PET-MAD relaxed 112 starts, which were made by bringing the free molecule down onto the face, so a form that lies behind a barrier isn't among them. It then tried 96 changes to the lowest. Another learned potential relaxed 144 more starts. DFT relaxed 5 of the proposed structures.", "known_errors": ["Against 9 binding energies of H, O and small molecules on Ru, Rh and Ir, derived from measurements, the mean absolute error was 0.33 eV (29% of the mean size) in rev-vdW-DF2, 0.49 (43%) in r²SCAN+rVV10, 0.33 (29%) in optB88-vdW and 0.29 (25%) in RPBE. In rev-vdW-DF2, all of them were too strong. RPBE's error is mostly that of NH₃ and two alkanes, which it binds too weakly or not at all. In rev-vdW-DF2, 7 differences between them of over 0.2 eV (0.61 on average) were 25% off, and 100% had the right sign. So rev-vdW-DF2 missed our pass mark (0.2 eV and 25%, with differences under 50% off and 85% right in sign). Trends between faces are barely tested. No measured case had a halogen, a precursor or a large ligand, or was on Mo or a compound.", "A random 75 early fragments were searched again, about three times as hard and from another seed. In rev-vdW-DF2 that found a state over 0.1 eV lower (3% of a mean formation energy) in 6 of them, by at most 0.8 eV. The larger ones among them had had about 50 to 65 starts on PET-MAD, where later ones have 112."], "adsorption_energy_eV": {"reaction": "SiF3N(CH3)2(g) → SiF3N(CH3)2*", "rev-vdW-DF2": -0.51, "r²SCAN+rVV10": -0.54, "optB88-vdW": -0.62, "RPBE": 0.23, "range": "0.85 eV, 179% of their mean size (0.11 eV without RPBE)", "signs": "differ, but only by RPBE's"}, "formation_energy_eV": {"reaction": "2 CH4(g) + NH3(g) + SiH4(g) + 3 HF(g) → SiF3N(CH3)2* + 6 H2(g)", "rev-vdW-DF2": -3.09, "r²SCAN+rVV10": -3.2, "optB88-vdW": -3.4, "RPBE": -1.42, "range": "1.98 eV, 71% of their mean size (0.31 eV without RPBE)", "signs": "agree"}, "desorption": {"about": "Whole, by detailed balance with an ideal gas, assuming that every collision sticks with no barrier, on 15 sites a nm². It may react sooner. The adsorbate's atoms vibrate harmonically on a rigid slab, with imaginary modes and those under 50 cm⁻¹ raised to that, which understates the entropy of what is loosely bound.", "°C": [200, 300, 400], "rev-vdW-DF2_zero_point_change_on_adsorbing_eV": 0.02, "free_energy_of_adsorption_at_10_Pa_eV": {"rev-vdW-DF2": [0.75, 1.0, 1.24], "r²SCAN+rVV10": [0.72, 0.97, 1.21], "optB88-vdW": [0.64, 0.89, 1.14]}, "log10_rate_constant_per_s": {"rev-vdW-DF2": [11.8, 12.6, 13.1], "r²SCAN+rVV10": [11.5, 12.3, 12.8], "optB88-vdW": [10.7, 11.6, 12.3], "range": [1.1, 1.0, 0.8]}, "unbound_at_this_structure_or_too_weakly_bound_for_a_rate_in": ["RPBE"]}, "in_rev-vdW-DF2": {"bonded": "no bond to the slab", "bonds_to_the_slab_Å": "none, and the nearest contact is 2.74 Å", "own_bonds_Å": {"C1–N5": 1.47, "N5–C6": 1.47, "N5–Si10": 1.71, "Si10–F11": 1.58, "Si10–F12": 1.59, "Si10–F13": 1.58}, "bader_charge_e": -0.01, "bader_charges_e": {"C1": 0.31, "N5": -1.46, "C6": 0.31, "Si10": 3.25, "F11": -0.85, "F12": -0.84, "F13": -0.85}, "work_function_eV": {"clean": 4.68, "with_it": 4.38}, "largest_move_of_a_slab_atom_Å": 0.02, "wavenumbers_cm-1": "5 18 34 43 47 58 124 151 166 215 223 269 273 310 370 385 400 637 830 926 954 971 1044 1081 1132 1135 1265 1396 1420 1423 1436 1443 1464 2896 2907 2949 2964 3013 3021", "poses_and_their_eV_above_it_on_the_structures_mesh": [["no bond to the slab", 0.0], ["no bond to the slab", 0.02]], "structure_Å": "C1 0.00 0.00 2.97; H2 0.04 -0.45 3.97; H3 -0.02 -0.81 2.22; H4 -0.93 0.57 2.86; N5 1.16 0.86 2.72; C6 2.44 0.13 2.80; H7 2.59 -0.30 3.81; H8 2.44 -0.68 2.06; H9 3.28 0.80 2.56; Si10 1.10 2.48 3.27; F11 -0.22 3.18 2.73; F12 1.06 2.61 4.85; F13 2.38 3.26 2.77"}, "run_times": ["a search for a fragment's poses with the learned potential PET-MAD (85 atoms): 740 s on 16 vCPUs (AMD EPYC).", "relaxations with a learned potential, and not DFT (85 atoms): 13 s on one shared H100.", "rev-vdW-DF2 relaxation of a slab, 6 runs (72 to 85 atoms): 25 to 344 s each on 16 vCPUs (AMD EPYC, Intel Xeon).", "rev-vdW-DF2 single point on a slab, with a search for lower electronic states, 3 runs (72 to 85 atoms): 14 to 272 s each on 16 vCPUs (AMD EPYC).", "r²SCAN+rVV10 single point on a slab, with a search for lower electronic states, 2 runs (72 to 85 atoms): 85 to 139 s each on 16 vCPUs (AMD EPYC).", "optB88-vdW single point on a slab, with a search for lower electronic states, 2 runs (72 to 85 atoms): 27 to 199 s each on 16 vCPUs (AMD EPYC, Intel Xeon).", "RPBE single point on a slab, with a search for lower electronic states, 2 runs (72 to 85 atoms): 19 to 35 s each on 16 vCPUs (AMD EPYC).", "rev-vdW-DF2 force constants of an adsorbate by finite differences in the DFT code, 3 runs (85 atoms): 290 to 391 s each on 16 vCPUs (AMD EPYC)."]}